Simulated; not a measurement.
{"formula": "CdMnAl4Se8", "space_group": "P-4", "property": "magnetic ground state among collinear orders", "method": {"name": "r²SCAN+rVV10", "program": "dft", "known_error": "On insulators without a U in our tests, it told rightly whether a magnet has a net moment or is an antiferromagnet in 124 of 135, missed measured ordered moments by 0.4 μB on average, and gave an order to 9 of 22 that really have none. Its competing phases and elements may have used any of our builds. Put on one zero, their energies agreed within 0.13 meV per atom in nine of ten, but about one magnetic run in fifty ended in another state."}, "notes": ["The moments are spins alone, and a site's is that within a sphere whose radius is about 0.4 of its atom's shortest bond.", "Without a U, the gap in r²SCAN+rVV10 of a compound with moments on an open d shell can be several times too narrow."], "caution": "Some of these results are doubtful; see the notes after them.", "values": {"magnetic_order": "antiferromagnetic", "kind_of_order_is_decided_in_this_method": true, "net_moment_μB_per_formula_unit": 0.0, "site_moments_μB": {"Mn": [4.32, -4.32]}, "list_of_orders": [{"order": "the ground state's order (spins opposed in half of the Mn–Mn pairs at 5.73 Å and none at 10.73 Å)", "energy_meV_per_magnetic_atom": -3.4}, {"order": "spins opposed in half of the Mn–Mn pairs at 5.73 Å and all at 10.73 Å", "energy_meV_per_magnetic_atom": -3.3}, {"order": "spins opposed in all of the Mn–Mn pairs at 5.73 Å and all at 10.73 Å", "energy_meV_per_magnetic_atom": -1.2}, {"order": "spins opposed in all of the Mn–Mn pairs at 5.73 Å and none at 10.73 Å", "energy_meV_per_magnetic_atom": -1.1}, {"order": "parallel spins", "energy_meV_per_magnetic_atom": 0}]}, "structure": {"cell": {"a": 5.725, "c": 10.726}, "sites": [["Cd", "1a", 0, 0, 0], ["Mn", "1d", 0.5, 0.5, 0.5], ["Al", "1b", 0, 0, 0.5], ["Al", "1c", 0.5, 0.5, 0], ["Al", "2g", 0, 0.5, 0.2517], ["Se", "4h", 0.2357, 0.2411, 0.6323], ["Se", "4h", 0.2632, 0.7269, 0.861]], "relaxed_in": "r²SCAN+rVV10", "starting_structure": "a calculated one, made by putting other elements into a structure from the Materials Project or the Crystallography Open Database and relaxing it with the learned potential PET-OMat"}, "ground_state": {"method": "r²SCAN+rVV10", "program": "dft", "energy_above_hull_meV_per_atom": 0}, "notes_on_the_results": {"notes": ["By their coarse meshes of k-points, the list's energies can be several meV off.", "Spins are opposed in half of the Mn–Mn pairs at 5.73 Å and in all at 8.10 Å. The spins form alternating (100) layers, 5.7 Å apart.", "This is the lowest state found from six collinear starts. The list's distances and energies, per Mn, are from rougher runs with fewer k-points, on the structure relaxed from parallel spins. With the full k-points, and relaxed only where that promised a gain, this state lies 3.2 meV per Mn below parallel spins. Relaxing this order promised next to no gain, so its structure is the one to which the parallel start relaxed. The list leaves out further states, from −0.1 up."]}}